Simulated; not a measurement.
{"formula": "Er3Ga5O12", "space_group": "Ia-3d", "property": "elastic stiffness", "method": {"name": "r²SCAN, from the stresses under strains of about 1% with the atoms relaxed, at 0 K", "program": "our DFT code", "known_error": "In our tests of r²SCAN on semiconductors and insulators without moments, the bulk modulus was typically 6% from the measured one (167 crystals), and the shear modulus 4%, mostly too high (57)."}, "notes": ["The constants are the independent ones, in Voigt's notation.", "The first three moduli are a polycrystal's, as Hill's means of Reuss's and Voigt's bounds, and they give the sound speeds and the Debye temperature. The hydrostatic bulk modulus is a single crystal's, in the limit of zero pressure. The minimum conductivity is Cahill's estimate of what vibrations alone would carry in the same solid fully disordered, at high temperature, and isn't the crystal's.", "An elastically stable crystal can still have unstable vibrations.", "With 4f held in the core, any softening from those electrons' order or their response to a strain is left out. In our tests on 19 such crystals of trivalent lanthanides, eight of them elements, the bulk modulus was typically 4% from the measured one.", "The remaining notes are on the crystal's structure and ground state.", "Er is calculated as trivalent, with its 4f electrons held in the core, so their moment and levels are left out. Its PAW file is pslibrary's, regenerated with an added f projector that was set by agreement with VASP.", "The gap in r²SCAN is usually too narrow, but the 4f levels that are left out, above all Pr's and Tb's, can really lie inside a wide gap, and make the real one narrower still."], "structure": {"cell": {"a": 12.203}, "sites": [["Er", "24c", 0.125, 0, 0.25], ["Ga", "16a", 0, 0, 0], ["Ga", "24d", 0.375, 0, 0.25], ["O", "96h", 0.0269, 0.0565, 0.6503]], "relaxed_in": "r²SCAN", "starting_structure": "a measured one from the Crystallography Open Database"}, "values": {"bulk_modulus_GPa": 183, "shear_modulus_GPa": 92.9, "young_modulus_GPa": 238, "poisson_ratio": 0.28, "elastically_stable": true, "elastic_constants_GPa": {"C11": 297, "C12": 125, "C44": 97.7}, "density_g_per_cm3": 7.62, "hydrostatic_bulk_modulus_GPa": 183, "bulk_modulus_bounds_GPa": [183, 183], "shear_modulus_bounds_GPa": [92.7, 93.1], "universal_anisotropy_index": 0.02, "bulk_over_shear_modulus": 1.97, "young_moduli_along_x_y_z_GPa": [223, 223, 223], "linear_compressibilities_along_x_y_z_per_TPa": [1.83, 1.83, 1.83], "longitudinal_sound_speed_km_per_s": 6.34, "transverse_sound_speed_km_per_s": 3.49, "mean_sound_speed_km_per_s": 3.89, "debye_temperature_K": 515, "minimum_lattice_thermal_conductivity_W_per_m_K": 1.5}, "measured": ["Measured: density 7.49 g/cm³ (garnet)."], "ground_state": {"method": "r²SCAN", "program": "our DFT code", "energy_above_hull_meV_per_atom": 0, "magnetic_order_without_4f_moments": "none"}, "run_times": {"this_property": ["Our DFT code, r²SCAN relaxation in a fixed cell for the elastic constants, 2 runs (80 atoms, 3×3×3 k-mesh, 4 steps): 63 to 72 s each on 16 vCPUs (Intel Xeon)."]}}